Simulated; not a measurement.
{"formula": "Ba8Bi4O17", "space_group": "Cm", "property": "electric field gradients and quadrupole couplings", "method": {"name": "r²SCAN", "program": "dft", "known_error": "In our tests on 74 crystals, 83 quadrupole couplings of various elements lay typically 10% from the measured ones, and within 25% four times in five, though small ones can be far off."}, "notes": ["The gradients are for atoms at rest. Vzz is the tensor's principal value of largest size. A coupling is the size of eQVzz/h, for the isotope's tabulated quadrupole moment Q (Stone, IAEA, INDC(NDS)-0833, 2021, and for Bi arXiv:2503.19488). A site's number counts its element's sites in the structure's order. The gradients are calculated with harder PAW data than usual, which can change the gradients at elements other than Bi by about a tenth.", "Spin–orbit coupling is left out, which can move the gradients at and beside Bi. In our tests it moved some heavy elements' by next to nothing, and Bi's in Bi₂Se₃ by over half.", "The remaining notes are on the crystal's structure and ground state.", "The gap in r²SCAN is typically 20 to 30% too narrow, by our tests."], "caution": "Some of these results are doubtful; see the notes after them.", "structure": {"cell": {"a": 19.806, "b": 8.801, "c": 6.284, "beta": 107.24}, "sites": [["Ba", "2a", 0, 0, 0], ["Ba", "2a", 0.3643, 0, 0.3025], ["Ba", "4b", 0.0204, 0.2381, 0.5123], ["Ba", "4b", 0.1906, 0.2364, 0.1719], ["Ba", "4b", 0.3287, 0.2563, 0.7841], ["Bi", "2a", 0.1789, 0, 0.654], ["Bi", "2a", 0.514, 0, 0.0137], ["Bi", "2a", 0.6747, 0, 0.6546], ["Bi", "2a", 0.8414, 0, 0.3322], ["O", "2a", 0.1116, 0, 0.3262], ["O", "2a", 0.0905, 0, 0.7783], ["O", "2a", 0.2663, 0, 0.5264], ["O", "2a", 0.25, 0, 0.9778], ["O", "2a", 0.459, 0, 0.6762], ["O", "2a", 0.5703, 0, 0.3655], ["O", "2a", 0.6081, 0, 0.94], ["O", "2a", 0.7398, 0, 0.4316], ["O", "2a", 0.7791, 0, 0.984], ["O", "2a", 0.8899, 0, 0.6787], ["O", "2a", 0.9431, 0, 0.3054], ["O", "4b", 0.1758, 0.2428, 0.6555], ["O", "4b", 0.331, 0.2674, 0.3358], ["O", "4b", 0.4658, 0.1976, 0.0674]], "relaxed_in": "r²SCAN", "starting_structure": "a calculated one from the Materials Project"}, "values": {"sites": {"Ba1": {"Vzz_1e21_V_per_m2": 20.0, "asymmetry": 0.24, "isotope": "137Ba", "quadrupole_coupling_size_MHz": 114, "highest_NQR_line_MHz": 57.7}, "Ba2": {"Vzz_1e21_V_per_m2": 17.1, "asymmetry": 0.35, "isotope": "137Ba", "quadrupole_coupling_size_MHz": 97.7, "highest_NQR_line_MHz": 49.8}, "Ba3": {"Vzz_1e21_V_per_m2": 14.6, "asymmetry": 0.9, "isotope": "137Ba", "quadrupole_coupling_size_MHz": 83.0, "highest_NQR_line_MHz": 46.8}, "Ba4": {"Vzz_1e21_V_per_m2": -7.58, "asymmetry": 0.27, "isotope": "137Ba", "quadrupole_coupling_size_MHz": 43.3, "highest_NQR_line_MHz": 21.9}, "Ba5": {"Vzz_1e21_V_per_m2": -9.59, "asymmetry": 0.54, "isotope": "137Ba", "quadrupole_coupling_size_MHz": 54.8, "highest_NQR_line_MHz": 28.7}, "Bi1": {"Vzz_1e21_V_per_m2": 19.2, "asymmetry": 0.22, "Vzz_axis": "along b (towards a neighbouring O)", "isotope": "209Bi", "quadrupole_coupling_size_MHz": 196, "highest_NQR_line_MHz": 32.5}, "Bi2": {"Vzz_1e21_V_per_m2": -4.9, "asymmetry": 0.36, "Vzz_axis": "at 15° to its shortest bond (to O)", "isotope": "209Bi", "quadrupole_coupling_size_MHz": 50.0, "highest_NQR_line_MHz": 8.25}, "Bi3": {"Vzz_1e21_V_per_m2": 15.9, "asymmetry": 0.94, "Vzz_axis": "towards a neighbouring O", "isotope": "209Bi", "quadrupole_coupling_size_MHz": 162, "highest_NQR_line_MHz": 25.0}, "Bi4": {"Vzz_1e21_V_per_m2": -20.5, "asymmetry": 0.64, "Vzz_axis": "along b (towards a neighbouring O)", "isotope": "209Bi", "quadrupole_coupling_size_MHz": 209, "highest_NQR_line_MHz": 33.7}, "O1": {"Vzz_1e21_V_per_m2": 7.93, "asymmetry": 0.25, "isotope": "17O", "quadrupole_coupling_size_MHz": 4.91, "highest_NQR_line_MHz": 1.45}, "O2": {"Vzz_1e21_V_per_m2": 8.01, "asymmetry": 0.13, "isotope": "17O", "quadrupole_coupling_size_MHz": 4.96, "highest_NQR_line_MHz": 1.48}, "O3": {"Vzz_1e21_V_per_m2": 9.32, "asymmetry": 0.05, "isotope": "17O", "quadrupole_coupling_size_MHz": 5.77, "highest_NQR_line_MHz": 1.73}, "O4": {"Vzz_1e21_V_per_m2": 8.48, "asymmetry": 0.06, "isotope": "17O", "quadrupole_coupling_size_MHz": 5.25, "highest_NQR_line_MHz": 1.57}, "O5": {"Vzz_1e21_V_per_m2": 9.72, "asymmetry": 0.13, "isotope": "17O", "quadrupole_coupling_size_MHz": 6.01, "highest_NQR_line_MHz": 1.8}, "O6": {"Vzz_1e21_V_per_m2": 11.0, "asymmetry": 0.02, "isotope": "17O", "quadrupole_coupling_size_MHz": 6.83, "highest_NQR_line_MHz": 2.05}, "O7": {"Vzz_1e21_V_per_m2": 13.1, "asymmetry": 0.34, "isotope": "17O", "quadrupole_coupling_size_MHz": 8.1, "highest_NQR_line_MHz": 2.38}, "O8": {"Vzz_1e21_V_per_m2": 9.27, "asymmetry": 0.07, "isotope": "17O", "quadrupole_coupling_size_MHz": 5.74, "highest_NQR_line_MHz": 1.72}, "O9": {"Vzz_1e21_V_per_m2": 11.3, "asymmetry": 0.05, "isotope": "17O", "quadrupole_coupling_size_MHz": 7.0, "highest_NQR_line_MHz": 2.1}, "O10": {"Vzz_1e21_V_per_m2": 7.85, "asymmetry": 0.23, "isotope": "17O", "quadrupole_coupling_size_MHz": 4.86, "highest_NQR_line_MHz": 1.44}, "O11": {"Vzz_1e21_V_per_m2": 9.96, "asymmetry": 0.17, "isotope": "17O", "quadrupole_coupling_size_MHz": 6.16, "highest_NQR_line_MHz": 1.84}, "O12": {"Vzz_1e21_V_per_m2": 9.28, "asymmetry": 0.03, "isotope": "17O", "quadrupole_coupling_size_MHz": 5.74, "highest_NQR_line_MHz": 1.72}, "O13": {"Vzz_1e21_V_per_m2": 9.52, "asymmetry": 0.09, "isotope": "17O", "quadrupole_coupling_size_MHz": 5.89, "highest_NQR_line_MHz": 1.77}, "O14": {"Vzz_1e21_V_per_m2": 10.7, "asymmetry": 0.39, "isotope": "17O", "quadrupole_coupling_size_MHz": 6.61, "highest_NQR_line_MHz": 1.93}}}, "ground_state": {"method": "r²SCAN", "program": "dft", "energy_above_hull_meV_per_atom": 10, "magnetic_order": "none"}, "notes_on_the_results": {"notes": ["By Löwdin's projections, Bi1's p orbital along the axis of Vzz holds 0.57 electrons, and the two across it 0.58 each on average; Bi3's p orbital along the axis of Vzz holds 0.53 electrons, and the two across it 0.54 each on average; Bi4's p orbital along the axis of Vzz holds 0.57 electrons, and the two across it 0.57 each on average. These counts move charge from anions to cations, so they compare only between sites with like neighbours, and to about 0.03 electron. In our tests an imbalance of under 0.2 electron followed the gradient poorly.", "Where the asymmetry is near 1, Vzz's sign and axis say little.", "The remaining notes are on the crystal's structure and ground state.", "The crystal's relaxation moved far from the starting structure."]}, "run_times": {"this_property": ["r²SCAN single point with electric field gradients (29 atoms, 75 k-points, 800 eV cutoff): 74 s on 16 vCPUs (AMD EPYC).", "r²SCAN single point (29 atoms, 75 k-points): 36 s on 16 vCPUs (AMD EPYC).", "Together these used 29 vCPU-minutes."]}}